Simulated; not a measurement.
{"formula": "RbTlBe2F6", "space_group": "Imma", "property": "band gap", "method": {"name": "HSE06, without phonons or spin–orbit coupling, but for the values that name the coupling", "program": "dft", "known_error": "In our tests on ten halides of Tl or Pb, HSE06 without spin–orbit coupling missed the measured gap by 0.3 eV on average, either way."}, "notes": ["The change that spin–orbit coupling makes to the gap is from HSE06 made self-consistent with it.", "In our tests on five halides of Tl or Pb, HSE06's gap with the coupling was 0.4 to 1.0 eV narrower than the measured one.", "Coordinates of k are in the reciprocal axes of the conventional cell."], "caution": "The crystal's structure or ground state is in some doubt; see the notes after the results.", "values": {"band_gap_eV": 5.45, "gap_type": "direct", "valence_top_at": "zone-boundary point k = (0, 1, 0)", "conduction_bottom_at": "zone-boundary point k = (0, 1, 0)", "least_direct_gap_eV": 5.45, "band_gap_with_spin_orbit_eV": 5.19, "least_direct_gap_with_spin_orbit_eV": 5.19}, "structure": {"cell": {"a": 7.134, "b": 10.972, "c": 7.76}, "sites": [["Rb", "4e", 0, 0.25, 0.2403], ["Tl", "4e", 0, 0.25, 0.7017], ["Be", "8f", 0.1631, 0, 0], ["F", "8h", 0, 0.0064, 0.8521], ["F", "16j", 0.2336, 0.1185, 0.4869]], "relaxed_in": "r²SCAN", "starting_structure": "a calculated one from the Alexandria database"}, "ground_state": {"method": "r²SCAN", "program": "dft", "energy_above_hull_meV_per_atom": 48, "band_gap_eV": 4.86, "band_gap_with_spin_orbit_eV": 4.57, "magnetic_order": "none"}, "notes_on_the_results": {"notes": ["The remaining notes are on the crystal's structure and ground state.", "The crystal's relaxation moved far from the starting structure.", "The crystal's relaxation began in space group C2/c with 20 atoms in the primitive cell, and ended within 0.03 Å of the higher symmetry of space group Imma."]}, "run_times": {"this_property": ["HSE06 single point with band energies (20 atoms, 3×3×3 k-mesh, bands at 3 k-points): 16 s on 16 vCPUs (Intel Xeon).", "HSE06 single point (20 atoms, 16 k-points): 6 s on 16 vCPUs (AMD EPYC).", "HSE06+SOC single point (20 atoms, 16 k-points): 59 s on 16 vCPUs (Intel Xeon).", "Together these used 22 vCPU-minutes."]}}